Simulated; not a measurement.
{"formula": "Pt3Ag", "space_group": "Pm-3m", "property": "dilute substitutional solute", "of": {"solute": "Bi"}, "method": {"name": "r²SCAN supercell, relaxed in a fixed cell and corrected for its strain", "program": "dft", "known_error": "In pure non-magnetic metals, plain r²SCAN missed 22 measured heats of solution by 0.13 eV on average and up to 0.5, 32 changes of volume by 0.6 Å³ and up to 3.8, with transition metals' the worst, and 18 bindings with a vacancy by 0.07 eV and up to 0.2, and all three heats at saturation were 0.3 to 0.7 eV too high; no compound was checked."}, "notes": ["One atom of Bi took the place of one of Ag or Pt in a supercell of 48 atoms that repeats every 9.7 Å, and the atoms were relaxed in the fixed cell. Each of two unlike sites was calculated.", "The values leave out spin–orbit coupling.", "The remaining notes are on the crystal's structure and ground state.", "A real form can lie above another if it is made at high pressure or temperature. DFT can also misrank two forms, as r²SCAN puts rutile above anatase, and hcp Co above bcc."], "caution": "The crystal's structure or ground state is in some doubt; see the notes after the results.", "values": {"replaces": "Ag", "heat_of_solution_from_its_element_eV": -0.02, "chemical_potential_of_the_replaced_atom_for_that_heat_from_its_element_eV": -0.16, "heat_of_solution_at_saturation_eV": 0.53, "change_of_volume_Å3_per_solute_atom": 8.0}, "structure": {"cell": {"a": 3.968}, "sites": [["Pt", "3c", 0, 0.5, 0.5], ["Ag", "1a", 0, 0, 0]], "relaxed_in": "r²SCAN", "starting_structure": "a calculated one from the Materials Project"}, "ground_state": {"method": "r²SCAN", "program": "dft", "energy_above_hull_meV_per_atom": 44, "magnetic_order": "none"}, "notes_on_the_results": {"notes": ["Its heat of solution on Ag is −0.02 eV, counted from rhombohedral Bi (space group R-3m). By these energies the host lies above a mixture of other phases, and so can't grow in equilibrium. The conditions that those would set stand in for its growth, with a chemical potential, counted from the element at 0 K, of −0.16 eV for Ag. The heat would be 0.34 eV on Pt. At saturation the heat on Ag is 0.53 eV, with chemical potentials, counted from the elements at 0 K, of −0.55 eV for Bi and −0.16 eV for Ag, in equilibrium with solid PtAg from the Materials Project and solid PtBi from the Materials Project. The higher the heat at saturation, the less dissolves. The host lies 44 meV per atom above its competing phases of other formulas, and is taken as level with them for the chemical potentials, which is a convention: setting them by the host and some of those phases could move a heat by many times that much.", "With the Bi on Ag, relaxing moves the nearest atoms: 12 Pt by 0.04 Å outwards. The Bi stays on the site, and as nearest neighbours has 12 Pt at 2.85 Å. By the cell's stress and the host's bulk modulus, each atom of Bi would swell the crystal by 8.0 Å³, or 51% of a mean atom's volume. For the fixed cell's strain, 0.04 eV has been taken off its energy there. This state has no moments, and no run started with one on the solute.", "On Pt the Bi would change the volume by +9.4 Å³, and has 8 Pt at 2.85 Å and 4 Ag at 2.88 Å.", "No site between the atoms was calculated. Each cell was relaxed again after the Bi had been pushed 0.3 Å off its place, so that no symmetry could hold it. That gained no more than 0.02 eV. A lower form may still have been missed. Zero-point motion and the entropy of vibrations are left out.", "The remaining notes are on the crystal's structure and ground state.", "Another structure of this formula, one from Alexandria in space group R-3m, lies 16 meV per atom below the crystal."]}, "run_times": {"this_property": ["Choice of a supercell: 3 s on 16 vCPUs (AMD EPYC).", "r²SCAN single point (4 atoms, 2,304 k-points): 14 s on 4 vCPUs (AMD EPYC 9R45).", "r²SCAN single point, 2 runs (4 atoms, 2,304 k-points): 33 to 37 s each on 4 vCPUs (Intel Xeon).", "r²SCAN single point, 4 runs (48 atoms): from 53 s (3×3×3 k-mesh, spin-polarised) to 2.8 min (192 k-points) on 16 vCPUs, summing to 6.1 min.", "r²SCAN relaxation in a fixed cell, 6 runs (48 atoms, 3×3×3 k-mesh): from 22 s (4 steps) to 2.6 min (5 steps) on 16 vCPUs (Intel Xeon), summing to 6.2 min.", "Together these used 3.4 vCPU-hours.", "Its runs, timed or not, include those on the perfect crystal, but not any shared ones behind its elements' energies and its competing phases."]}}